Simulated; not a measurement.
{"formula": "Ag5ScSe4", "space_group": "C2/m", "property": "band gap", "method": {"name": "HSE06, without phonons or spin–orbit coupling, but for the values that name the coupling", "program": "dft", "known_error": "In our tests on 80 compounds of Cu or Ag, HSE06 missed the measured gap by 0.35 eV on average, and was usually too narrow."}, "notes": ["The change that spin–orbit coupling makes to the gap is from HSE06 made self-consistent with it.", "Coordinates of k are in the reciprocal axes of the conventional cell.", "The remaining notes are on the crystal's structure and ground state.", "r²SCAN puts Cu's and Ag's filled d levels too high, so such a compound's gap is typically 0.6 to 1.1 eV too narrow, and can close."], "structure": {"cell": {"a": 16.426, "b": 3.983, "c": 6.654, "beta": 102.7}, "sites": [["Ag", "2a", 0, 0, 0], ["Ag", "4i", 0.2997, 0, 0.4084], ["Ag", "4i", 0.3055, 0, 0.8489], ["Sc", "2c", 0, 0, 0.5], ["Se", "4i", 0.1441, 0, 0.8166], ["Se", "4i", 0.4421, 0, 0.7108]], "relaxed_in": "r²SCAN", "starting_structure": "a calculated one from the Alexandria database"}, "values": {"band_gap_eV": 0.16, "gap_type": "indirect", "valence_top_at": "Γ", "conduction_bottom_at": "zone-boundary point k = (0, 0, 0.5)", "least_direct_gap_eV": 0.38, "least_direct_gap_at": "Γ", "band_gap_with_spin_orbit_eV": 0.14, "least_direct_gap_with_spin_orbit_eV": 0.35}, "ground_state": {"method": "r²SCAN", "program": "dft", "energy_above_hull_meV_per_atom": 63, "band_gap_eV": 0.0, "magnetic_order": "none"}, "run_times": {"this_property": ["HSE06 single point with band energies, 7 runs (10 atoms): from 20 s (36 k-points, bands at 3 k-points) to 43 s (80 k-points, bands at 5 k-points) on 16 vCPUs (AMD EPYC), summing to 3.4 min.", "HSE06 single point, 3 runs (10 atoms): from 15 s (48 k-points) to 28 s (80 k-points) on 16 vCPUs (AMD EPYC), summing to 62 s.", "r²SCAN+SOC single point with band energies (10 atoms, 135 k-points, with a search for the band edges over many further k-points): 22 s on 16 vCPUs (AMD EPYC).", "HSE06+SOC single point with band energies, 2 runs (10 atoms, 48 k-points): 1.8 min (bands at 1 k-point) and 2.0 min (bands at 5 k-points) on 32 vCPUs (AMD EPYC).", "Together these used 3.3 vCPU-hours."]}}